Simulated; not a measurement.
{"subject": "Diffusion of one Co adatom on Au(111)", "series": ["Adatoms on Au(111), in which the adatom changes", "Co adatoms on metals' close-packed faces, in which the substrate's metal changes"], "substrate": "The cell has Au₆₄ and one adatom, in 11.60 × 11.60 Å at 60°, and is 22.6 Å high. It was cut from the fcc crystal (a = 4.101 Å in r²SCAN+rVV10), with close-packed rows along x, and its lowest 32 atoms are held. The clean slab was relaxed in each semilocal method, also from one random shake, which found nothing lower by over 0.02 eV. No other reconstruction was tried, whatever the real face does.", "method": {"r²SCAN+rVV10": "Plane-wave PAW in the DFT code, with a cutoff of 510 eV (the middle of a smooth one), 3 × 3 k-points centred on Γ, Gaussian smearing of 0.15 eV extrapolated to zero, and a dipole correction. Spin is collinear, with a free moment. Each site and saddle is converged to 0.03 eV/Å on DFT's own forces, and each saddle's DFT curvature along its path is negative or nearly zero, unless a doubt says otherwise. Forces had an SCF tolerance of 1e-6 eV an atom, which is looser than the default. Each energy had the default, and the program's search for lower electronic states.", "PBEsol": "Converged in the same way at its own lattice constant (-0.4%), with a cutoff of 420 eV. Its points began at r²SCAN+rVV10's, and it had no search of its own for other sites or paths.", "RPBE": "Converged in the same way at its own lattice constant (+2.4%), with a cutoff of 420 eV. Its points began at r²SCAN+rVV10's, and it had no search of its own for other sites or paths.", "search": "The learned potential PET-OMat-S v1.0.0, corrected to this case's 15 r²SCAN+rVV10 points, proposed the structures. From 6 unlike places it found 2 sites and traced 1 path between sites, and 4 exchanges with one surface atom, of which DFT followed the lowest if it came within about 0.6 eV of the hops. Every energy here is DFT's, but which sites a saddle joins, and the stability of each point in other directions, rest on that corrected potential. An exchange that DFT didn't follow can still end far below the adatom's lowest site.", "left_out": "The energies have no zero-point or thermal part, and no spin–orbit coupling. The cell is neutral, and the surface has no defects but those named."}, "known_errors": ["Against 87 measured barriers on flat faces, mostly of metals, r²SCAN+rVV10's median error is 26% (0.08 eV), more often too high than too low, which misses our mark of 20%. Between cases that share an adatom or a substrate and differ by over 0.1 eV, it has the right order in 169 of 186 pairs, with a mean error of 47% of the mean difference. The measurements have errors too, and those of different laboratories sometimes differ severalfold. On the 67 that all three have, the median errors are 25% in r²SCAN+rVV10, 26% in PBEsol and 19% in RPBE.", "Against 26 measured adsorption energies of metal atoms, nearly all on metals, r²SCAN+rVV10's median error is 26% (0.53 eV; always guessing the measured median gives 15%), and it binds too strongly in 21. That misses our mark of 10%.", "A harder search from other starts, begun on another potential, was made for 24 random cases of this sort. It changed none of 31 barriers by over 0.03 eV, and 2 more had a value in only one of the searches. Rearranged structures are only met by chance, and it met one over 0.1 eV below the usual search's lowest in 1 of those cases. In one its lowest site was 1.6 eV (20%) higher.", "In 15 random cases on flat metals, two more layers with a finer k-mesh and more vacuum changed barriers by a mean of 0.01 eV (2% of their mean size) and at most 0.03 eV, and adsorption energies by a mean of 0.04 eV (1% or less of their mean size) and at most 0.14 eV. In 1 case the larger cell gave no barrier. In one more the two cells' lowest sites were unlike structures, 2.8 eV apart.", "In 11 random cases on flat metals, a wider cell changed barriers by a mean of 0.01 eV (3% of their mean size) and at most 0.07 eV, and adsorption energies by a mean of 0.04 eV (1% of their mean size) and at most 0.11 eV. In one more the two cells' lowest sites were unlike structures, 1.1 eV apart."], "meanings": "An adsorption energy is from the clean slab and the free atom, and is negative where the atom binds. A barrier for hopping is the highest saddle on the lowest route that was found from the adatom's lowest site to a copy of it, less that site's energy. A structure counts as rearranged, and not as a site, if an atom of the slab has left its place, or if the adatom lies over 2 Å below where it would touch the slab from above (by covalent radii).", "energies_eV": {"barrier for hopping, in the easiest direction": {"r²SCAN+rVV10": 0.101, "PBEsol": 0.115, "RPBE": 0.081}, "adsorption energy": {"r²SCAN+rVV10": -3.104, "PBEsol": -3.312, "RPBE": -2.337}}, "agreement_between_methods": ["The barrier for hopping spans 0.034 eV among these 3 methods, or 34% of their mean size.", "The adsorption energy spans 0.975 eV among these 3 methods, or 33% of their mean size.", "They agree on the sign of each energy that more than one of them gives."], "rates_per_second": {"about": "At 25, 100, 250 and 400 °C, for crossing one copy of that saddle from the site that its barrier counts from, by transition-state theory with no tunnelling or recrossing. Every method takes r²SCAN+rVV10's prefactors, which treat the adatom alone, on a held slab, as a quantum harmonic oscillator. The prefactors haven't been checked against measurements, and an error of 0.1 eV in a barrier changes a rate 49-fold at 25 °C and 5.6-fold at 400 °C.", "hopping, in the easiest direction": {"prefactor": "2.9e12, 2.9e12, 2.9e12, 2.9e12 (from vibrations of 3.8, 3.8 and 5.8 THz at the site, and 5.0 and 5.7 THz across the saddle)", "note": "The barrier is under 3 kT from 100 °C in RPBE, and from 250 °C in r²SCAN+rVV10 and PBEsol. The motion is then no longer by separate hops, and the rate is only a scale.", "r²SCAN+rVV10": "5.7e10, 1.3e11, 3.1e11, 5.1e11", "PBEsol": "3.3e10, 8.2e10, 2.3e11, 4.0e11", "RPBE": "1.3e11, 2.4e11, 4.8e11, 7.2e11", "fastest_over_slowest": "3.8, 2.9, 2.1, 1.8"}}, "routes_in_r²SCAN+rVV10": {"barrier for hopping, in the easiest direction": "Routes of this height span the whole plane. On the corrected potential one of them has 2 moves, of 1.7 and 1.7 Å, and advances by (-2.9, 0.0) Å."}, "sites_and_saddles_in_r²SCAN+rVV10": {"lowest site": {"place": "an fcc hollow (above no atom of the second layer)", "nearest_neighbours_A": "3 Au at 2.50", "height_over_the_clean_slab's_outermost_atom_A": 1.75, "most_displaced_atom_of_the_slab": "Au, by 0.12 Å", "adatom's_Bader_charge_e": 0.5, "adatom's_Hirshfeld_moment_muB": 2.16, "cell's_moment_muB": 2.1, "change_in_the_work_function_eV": -0.5, "atoms_around_the_adatom_A": "Co 0.00 0.00 0.00; Au -1.56 -0.90 -1.74; Au 0.00 1.80 -1.74; Au 1.56 -0.90 -1.74; Au -2.90 1.68 -1.75; Au 0.00 -3.35 -1.75; Au 2.90 1.68 -1.75"}, "saddle of the hop": {"energy_over_the_lowest_site_eV": 0.101, "place": "a bridge", "nearest_neighbours_A": "2 Au at 2.46, 1 Au at 2.83, 1 Au at 2.86", "height_over_the_clean_slab's_outermost_atom_A": 1.71, "most_displaced_atom_of_the_slab": "Au, by 0.25 Å", "adatom's_Bader_charge_e": 0.5, "adatom's_Hirshfeld_moment_muB": 2.18, "cell's_moment_muB": 2.14, "change_in_the_work_function_eV": -0.47, "adatom's_rough_share_of_the_motion_along_the_path": 0.94, "atoms_around_the_adatom_A": "Co 0.00 0.00 0.00; Au -0.83 -1.46 -1.79; Au 0.85 1.45 -1.79; Au -2.05 1.18 -1.56; Au 2.07 -1.20 -1.57; Au -0.70 0.41 -4.08"}, "other site 1": {"energy_over_the_lowest_site_eV": 0.024, "place": "an hcp hollow (above an atom of the second layer)", "nearest_neighbours_A": "3 Au at 2.51", "height_over_the_clean_slab's_outermost_atom_A": 1.77, "most_displaced_atom_of_the_slab": "Au, by 0.11 Å", "adatom's_Bader_charge_e": 0.5, "adatom's_Hirshfeld_moment_muB": 2.17, "cell's_moment_muB": 2.1, "change_in_the_work_function_eV": -0.5, "atoms_around_the_adatom_A": "Co 0.00 0.00 0.00; Au 0.00 -1.79 -1.76; Au -1.55 0.89 -1.76; Au 1.55 0.89 -1.76; Au 0.00 3.36 -1.76; Au 2.91 -1.68 -1.76; Au -2.91 -1.68 -1.76; Au 0.00 0.00 -4.13"}}, "clean_surface": {"work_function_eV": {"r²SCAN+rVV10": 5.18, "PBEsol": 5.23, "RPBE": 4.95}, "top_layer's_d_band_centre_from_the_Fermi_level_eV": {"r²SCAN+rVV10": {"Au": -3.71}}}, "free_atom": {"moment_muB": {"r²SCAN+rVV10": 3.0, "PBEsol": 3.0, "RPBE": 3.0}}, "run_times": ["r²SCAN+rVV10 relaxation of a bulk metal in the DFT code (1 atoms): 8 s on 8 vCPUs (AMD EPYC).", "r²SCAN+rVV10 relaxation of a clean slab (64 atoms): 400 s on 16 vCPUs (AMD EPYC).", "search for sites and paths on the learned potential PET-OMat-S v1.0.0 (65 atoms): 174 s on 8 vCPUs (AMD EPYC).", "r²SCAN+rVV10 single points that steer the search in the DFT code, 5 runs (65 atoms): 563 to 1,187 s each on 16 vCPUs (AMD EPYC, Intel Xeon, Intel Xeon 6975P-C).", "search for sites and paths on the learned potential PET-OMat-S v1.0.0, corrected to the DFT points so far, 2 runs (65 atoms): 197 to 210 s each on 8 vCPUs (AMD EPYC).", "r²SCAN+rVV10 points that settle a minimum, and its search for lower states, in the DFT code, 2 runs (65 atoms): 963 to 1,058 s each on 16 vCPUs (Intel Xeon).", "r²SCAN+rVV10 points that settle a saddle, and its search for lower states, in the DFT code (65 atoms): 4,909 s on 16 vCPUs (Intel Xeon).", "r²SCAN+rVV10 single point of a clean slab, with the search for lower states, in the DFT code (64 atoms): 573 s on 16 vCPUs (AMD EPYC).", "r²SCAN+rVV10 states of a free atom in the DFT code (1 atoms): 152 s on 8 vCPUs (AMD EPYC).", "r²SCAN+rVV10 single points for the adatom's vibrations in the DFT code, 2 runs (65 atoms): 2,547 to 4,270 s each on 16 vCPUs (AMD EPYC 9755, Intel Xeon).", "PBEsol relaxation of a bulk metal in the DFT code (1 atoms): 7 s on 8 vCPUs (AMD EPYC).", "PBEsol relaxation of a clean slab, 2 runs (64 atoms): 18 to 185 s each on 16 vCPUs (AMD EPYC).", "PBEsol single point of a clean slab, with the search for lower states, in the DFT code (64 atoms): 193 s on 16 vCPUs (AMD EPYC).", "PBEsol states of a free atom in the DFT code (1 atoms): 26 s on 8 vCPUs (AMD EPYC).", "PBEsol points that settle a minimum, and its search for lower states, in the DFT code, 2 runs (65 atoms): 355 to 645 s each on 16 vCPUs (AMD EPYC, Intel Xeon).", "PBEsol points that settle a saddle, and its search for lower states, in the DFT code (65 atoms): 814 s on 16 vCPUs (AMD EPYC 9755).", "RPBE relaxation of a bulk metal in the DFT code (1 atoms): 7 s on 8 vCPUs (AMD EPYC).", "RPBE relaxation of a clean slab, 2 runs (64 atoms): 19 to 195 s each on 16 vCPUs (AMD EPYC).", "RPBE single point of a clean slab, with the search for lower states, in the DFT code (64 atoms): 187 s on 16 vCPUs (AMD EPYC).", "RPBE states of a free atom in the DFT code (1 atoms): 30 s on 8 vCPUs (AMD EPYC).", "RPBE points that settle a minimum, and its search for lower states, in the DFT code, 2 runs (65 atoms): 390 to 574 s each on 16 vCPUs (AMD EPYC, Intel Xeon).", "RPBE points that settle a saddle, and its search for lower states, in the DFT code (65 atoms): 1,307 s on 16 vCPUs (AMD EPYC)."]}